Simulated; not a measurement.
{"formula": "Sr3CaRhO6", "space_group": "R-3c", "property": "surface energy and band edges", "of": {"face": "(0 2 -2 1)", "terminations": ["O, with O at 0.25 Å, SrCaO (out of SrCaO2) at 0.63 Å and O at 1.03 Å beneath it as cut", "O (out of SrCaO2), with Sr at 0.90 Å beneath it as cut"]}, "method": {"name": "r²SCAN on a slab", "program": "dft", "known_error": "Magnets with a gap are untested, and on ten faces of other crystals ionisation energies were on average 0.8 eV too low in r²SCAN and 0.4 eV off in HSE06, and up to 1.7 and 1.1 too low."}, "notes": ["The slab was started in the crystal's magnetic order, and no other was tried at the face.", "The band edges given are the crystal's own.", "The surface stress is rough: in our test on one face of a metal, it went from 0.8 to 1.9 N/m with the mesh and the thickness.", "The moments are sizes, for each element's outermost atoms, however deep those lie. Each is within a sphere whose radius is about 0.4 of its atom's shortest bond, so a change in that bond at the face changes the value by that alone.", "The cut isn't flat, but goes round some atoms.", "The cut breaks 25.3 Sr–O (2.52 to 2.77 Å), 2.5 Rh–O (2.02 to 2.07 Å) and 1.3 Ca–O (2.34 Å) bonds per nm², for the two new faces together.", "The slab's two sides differ, so its energy and stress are their means, and any pair of numbers is in the order of the terminations.", "The slab's atoms weren't shaken in DFT, so any distortion that orders the orbitals at the face may have been missed. In our tests with a U on six faces whose ions have a choice of orbitals, shaking lowered two surface energies, by 12 and 23%.", "The slab is bare and stoichiometric. A learned potential (PET-OMat) chose its cut and starting positions, from which r²SCAN relaxed it, with its middle held. A reconstruction may have been missed.", "The remaining notes are on the crystal's structure and ground state.", "r²SCAN can choose the wrong magnetic order, or give one to a crystal that really has none."], "caution": "Some of these results are doubtful; see the notes after them.", "structure": {"cell": {"a": 9.716, "c": 11.435}, "sites": [["Sr", "18e", 0.3653, 0, 0.25], ["Ca", "6a", 0, 0, 0.25], ["Rh", "6b", 0, 0, 0], ["O", "36f", 0.0238, 0.1794, 0.395]], "relaxed_in": "r²SCAN", "starting_structure": "a calculated one from the Materials Cloud three-dimensional crystals database, as copied in the data set Massive Atomic Diversity", "slab": {"atoms": 110, "thickness_A": 19.7, "surface_cell": {"a": 9.43, "b": 9.48, "gamma": 62.0}}}, "values": {"mean_surface_energy_J_per_m2": 1.41, "ionisation_energy_eV": [4.26, 3.21], "electron_affinity_eV": [4.14, 3.08], "work_function_eV": [4.22, 3.17], "mean_tensile_surface_stress_averaged_over_directions_N_per_m": 0.1, "outer_atoms_move_out_from_slab_middle_A": [{"O": -0.16}, {"O": -0.08}], "moment_within_spheres_of_topmost_atoms_μB": [{"Rh": 0.99}, {"Rh": 1.14}], "their_moment_within_spheres_in_the_crystal_μB": [{"Rh": 0.53}, {"Rh": 0.53}]}, "ground_state": {"method": "r²SCAN", "program": "dft", "energy_above_hull_meV_per_atom": 0, "magnetic_order": "ferromagnetic"}, "notes_on_the_results": {"notes": ["The slab has next to no gap. That may be because its faces have states of their own or charge passes between them, but also because its d or f electrons have filled other orbitals than in the crystal, so all its values are doubtful.", "A calculation of the band edges in HSE06 failed.", "Another cut of this face gives 1.32 J/m², as the mean of its two sides.", "The remaining notes are on the crystal's structure and ground state.", "A distortion to a lower symmetry strains the crystal by up to 0.8% and shifts atoms by up to 0.04 Å, which is averaged out in the structure that is given.", "Without a U, the gap in r²SCAN of a compound with moments on an open d shell can be several times too narrow.", "The ground state leaves out spin–orbit coupling, which is strong on Rh, and can change or remove the moments, and with them the order and any gap."]}, "run_times": {"this_property": ["The learned potential PET-OMat, first guess at the structure, which DFT may not use (22 atoms): 13 s on 4 vCPUs (Intel Xeon).", "The learned potential PET-OMat, screening and relaxations of candidate slabs, 4 runs: from 61 s (at most 96 atoms, 1 face) to 4.2 min (at most 96 atoms, 10 faces) on 16 vCPUs (Intel Xeon), summing to 8.6 min.", "r²SCAN relaxation in a fixed cell, 9 runs (spin-polarised, cell with vacuum): from 3.1 min (66 atoms, 12 k-points, 7 steps) to 9.5 min (66 atoms, 36 k-points, 6 steps) on 16 vCPUs (AMD EPYC), summing to 44 min.", "r²SCAN relaxation in a fixed cell, 2 runs (110 atoms, 16 k-points, spin-polarised, cell with vacuum): 7.6 min (6 steps) and 9.6 min (8 steps) on 32 vCPUs (AMD EPYC).", "r²SCAN single point, 19 runs (spin-polarised): from 16 s (22 atoms, 81 k-points) to 14 min (66 atoms, 64 k-points, cell with vacuum) on 16 vCPUs (AMD EPYC), summing to 84 min.", "r²SCAN single point, 4 runs (110 atoms, 36 k-points, spin-polarised, cell with vacuum): 11 to 16 min each on 32 vCPUs (AMD EPYC), summing to 54 min.", "r²SCAN single point with band energies, 3 runs (spin-polarised): from 14 s (22 atoms, 54 k-points, bands at 1 k-point) to 11 min (66 atoms, 64 k-points, bands at 20 k-points, cell with vacuum) on 16 vCPUs (AMD EPYC), summing to 17 min.", "r²SCAN single point with band energies (22 atoms, 3×3×3 k-mesh, bands at 1 k-point, spin-polarised): 21 s on 4 vCPUs (AMD EPYC).", "r²SCAN single point with band energies, 2 runs (110 atoms, 36 k-points, bands at 14 k-points, spin-polarised, cell with vacuum): 14 min each on 32 vCPUs (AMD EPYC).", "HSE06 single point with band energies (22 atoms, 3×3×3 k-mesh, bands at 5 k-points, spin-polarised): 69 s on 16 vCPUs (AMD EPYC).", "HSE06 single point, unfinished (66 atoms, 6 k-points, spin-polarised, cell with vacuum): 5.0 h on 16 vCPUs (AMD EPYC).", "HSE06 single point, unfinished (66 atoms, 9 k-points, spin-polarised, cell with vacuum): 5.0 h on 32 vCPUs (AMD EPYC).", "HSE06 single point (44 atoms, 9 k-points, spin-polarised, cell with vacuum): 80 min on 16 vCPUs (AMD EPYC).", "HSE06 single point (66 atoms, 9 k-points, spin-polarised, cell with vacuum): 4.8 h on 32 vCPUs (AMD EPYC).", "Together these used 511 vCPU-hours.", "These runs were for 4 cuts of its faces together."]}}